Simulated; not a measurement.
{"formula": "La2MgPtO6", "space_group": "P2_1/c", "property": "surface energy and band edges", "of": {"face": "(0 0 1)", "terminations": ["half a plane of O, with MgPt at 0.35 Å beneath it as cut", "half a plane of O, with La2O2 at 1.63 Å beneath it as cut"]}, "method": {"name": "r²SCAN on a slab", "program": "dft"}, "notes": ["The cut leaves half of one plane on each side, and a face that ends in a whole plane can have very different values.", "The cut breaks 15.9 La–O (2.44 to 2.80 Å), 6.3 Mg–O (2.05 to 2.06 Å) and 6.3 Pt–O (2.02 Å) bonds per nm², for the two new faces together.", "The slab's two sides differ, so its energy and stress are their means, and any pair of numbers is in the order of the terminations.", "The slab is bare and stoichiometric. A learned potential (PET-OMat) chose its cut.", "The values leave out spin–orbit coupling.", "The remaining notes are on the crystal's structure and ground state.", "In our tests on compounds of Rh, Ir, Pd, Pt or Au with oxygen or a halogen, the gap in r²SCAN was typically 30 to 50% narrower than HSE06's, which may itself be too wide."], "caution": "Some of these results are doubtful; see the notes after them.", "values": {"mean_surface_energy_J_per_m2": null, "ionisation_energy_eV": null, "electron_affinity_eV": null}, "structure": {"cell": {"a": 5.589, "b": 5.642, "c": 9.692, "beta": 125.23}, "sites": [["La", "4e", 0.2589, 0.0414, 0.7498], ["Mg", "2a", 0, 0, 0], ["Pt", "2d", 0.5, 0, 0.5], ["O", "4e", 0.1695, 0.0187, 0.2519], ["O", "4e", 0.2567, 0.7087, 0.0443], ["O", "4e", 0.3372, 0.2129, 0.0446]], "relaxed_in": "r²SCAN", "starting_structure": "a calculated one from the Open Quantum Materials Database", "slab": {"atoms": 120, "thickness_A": 23.8, "surface_cell": {"a": 5.64, "b": 11.18, "gamma": 90.0}}}, "ground_state": {"method": "r²SCAN", "program": "dft", "energy_above_hull_meV_per_atom": 0, "magnetic_order": "none"}, "notes_on_the_results": {"notes": ["As cut, the slab has an electric field inside, from a polar cut or from charge that passes between its sides, and it wasn't relaxed. Another termination of this face needn't have one. Such a field tilts a slab's levels, and makes its energy depend on its thickness. So its figures are unreliable, and none is given as a value."], "on_the_method": {"known_error": "None applies, since it gives no value."}}, "run_times": {"this_property": ["The learned potential PET-OMat, first guess at the structure, which DFT may not use (20 atoms): 8 s on 4 vCPUs (Intel Xeon).", "The learned potential PET-OMat, screening and relaxations of candidate slabs, 3 runs (at most 128 atoms): from 90 s (1 face) to 7.6 min (14 faces) on 16 vCPUs, summing to 11 min.", "r²SCAN relaxation in a fixed cell, 8 runs (cell with vacuum): from 36 s (40 atoms, 9 k-points, 7 steps) to 1.8 min (120 atoms, 6 k-points, 8 steps) on 16 vCPUs (AMD EPYC), summing to 8.7 min.", "r²SCAN single point, 19 runs: from 14 s (20 atoms, 144 k-points) to 12 min (120 atoms, 50 k-points, cell with vacuum) on 16 vCPUs (AMD EPYC), summing to 34 min.", "r²SCAN single point, 3 runs: from 23 s (20 atoms, 4×4×4 k-mesh) to 61 s (40 atoms, 9 k-points, cell with vacuum) on 4 vCPUs (AMD EPYC), summing to 2.1 min.", "r²SCAN single point with band energies, 4 runs (cell with vacuum): from 89 s (60 atoms, 16 k-points, bands at 28 k-points) to 3.4 min (120 atoms, 12 k-points, bands at 17 k-points) on 16 vCPUs (AMD EPYC), summing to 9.9 min.", "r²SCAN single point with band energies, 2 runs (20 atoms, bands at 1 k-point): 12 s (36 k-points) and 15 s (32 k-points) on 4 vCPUs (AMD EPYC).", "HSE06 single point with band energies (20 atoms, 32 k-points, bands at 1 k-point): 24 s on 16 vCPUs (AMD EPYC).", "HSE06 single point, 2 runs (80 atoms, 6 k-points, cell with vacuum): 2.6 to 2.9 h each on 32 vCPUs (AMD EPYC).", "HSE06 single point, 2 runs (40 atoms, 9 k-points, cell with vacuum): 11 to 25 min each on 16 vCPUs (AMD EPYC).", "Together these used 203 vCPU-hours.", "These runs were for 6 cuts of its faces together."]}}